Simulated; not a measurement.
{"formula": "Rh4Pt3Cu", "space_group": "C2/m", "property": "orbital make-up of the electronic states", "method": {"name": "r²SCAN, with Löwdin's projections of the states", "program": "our DFT code", "known_error": "In our tests on 61 crystals, our DFT code and VASP agreed within 0.05 eV on a centre and 1 point on a share nine times in ten, but another choice of orbitals often changes a share by 10 to 60% of itself, and typically moves a centre by 0.1 eV, or by 0.3 for an early metal's d and 0.7 for a metal's p."}, "notes": ["Our DFT code projects the states on free atoms' orbitals, made orthogonal by Löwdin's method, and our own script averages over energy, so counts and shares are approximate.", "A shell's centre is the mean energy of the middle 80% of its filled states, over all its element's atoms, and its marks are the means around their 10% and 90% points. Its count includes its share of the bonds, so a formally empty shell has one too.", "Energies are from the Fermi level, and states are counted down to −12 eV. A shell may have gaps between its marks, so its centre is a mean and needn't be a level. Weight in a distant band can pull a mark far out, and the centre too.", "Densities of states are of both spins, and are converged to about 5%, except beside narrow peaks and in dips. Those at the Fermi level are averaged over about 0.1 eV, so beside a steep edge they take in its tail.", "The rest of the states lies in shells that aren't named, such as most elements' outer s, or in no orbital, as between the atoms. Most metals' empty p shells aren't projected on, so their neighbours' counts and shares take in part of that weight.", "These states are calculated without spin–orbit coupling, which would split Pt 5d."], "values": {"filled_shells": {"Rh 4d": {"electrons_per_atom": 8.2, "centre_eV": -2.77, "lower_mark_eV": -5.6, "upper_mark_eV": -0.5}, "Pt 5d": {"electrons_per_atom": 8.9, "centre_eV": -3.83, "lower_mark_eV": -6.0, "upper_mark_eV": -0.9}, "Cu 3d": {"electrons_per_atom": 9.7, "centre_eV": -2.54, "lower_mark_eV": -4.3, "upper_mark_eV": -1.0}}, "states_at_the_fermi_level_per_eV_per_atom": 1.22, "mean_states_per_eV_per_atom_in_ranges_from_the_fermi_level": {"−1.5 to 0 eV": 1.38, "−0.3 to 0 eV": 1.34, "0 to 0.3 eV": 1.37, "0 to 1.5 eV": 0.76}, "shares_at_the_fermi_level_percent": {"Rh 4d": 59, "Pt 5d": 33, "Cu 3d": 4, "the rest": 4}, "states_at_the_fermi_level_per_eV_per_atom_of_its_element": {"Rh 4d": 1.44, "Pt 5d": 1.08, "Cu 3d": 0.37}}, "structure": {"cell": {"a": 8.531, "b": 3.851, "c": 7.67, "beta": 116.61}, "sites": [["Rh", "4i", 0.248, 0, 0.8702], ["Rh", "4i", 0.2487, 0, 0.3785], ["Pt", "2a", 0, 0, 0], ["Pt", "4i", 0.4988, 0, 0.2568], ["Cu", "2c", 0, 0, 0.5]], "relaxed_in": "r²SCAN", "starting_structure": "a calculated one from the Alexandria database"}, "ground_state": {"method": "r²SCAN", "program": "our DFT code", "energy_above_hull_meV_per_atom": 56, "magnetic_order": "none"}, "notes_on_the_results": {"notes": ["Within 1.5 eV of the Fermi level the density of states, per eV and atom and averaged over about 0.1 eV, is highest (1.55) at −1.25 eV. Within 1.5 eV of the Fermi level it is lowest (0.27) at +1.30 eV."]}, "run_times": {"this_property": ["Our DFT code, r²SCAN single point with density of states (8 atoms, 11×11×11 k-mesh, 20×20×20 k-mesh for the density of states): 75 s on 16 vCPUs (AMD EPYC)."]}}